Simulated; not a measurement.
{"formula": "LaYCu2As4", "space_group": "P4mm", "property": "optical response and colour of a metal", "method": {"name": "r²SCAN", "program": "dft", "known_error": "In our tests on 21 metals, its reflectance near 633 nm missed the measured one by 4 percentage points in the median, but by 19 to 28 in copper, TiN and AuAl₂, and in an earlier test by 38 in VN."}, "notes": ["The spectrum is that of independent particles, without local fields or spin–orbit coupling. The free electrons' damping isn't calculated, but taken as 0.1 eV. The transitions between bands are smeared by 0.1 eV, and their lifetimes, which would smooth peaks and dips, are left out.", "A reflectance is a flat surface's at normal incidence, and the colour is that of its mirror reflection in daylight. They and ε are means over polarisations. The film is free-standing and has that mean ε, and the sunlight is AM1.5G. The sphere is far smaller than the wavelength, and a value for a range is a mean over photon energy. The dip is the lowest clear local minimum from 390 to 750 nm, and its place is only rough.", "r²SCAN puts the filled d bands of Cu too high, so any transitions from them begin too low, in a true metal by some tenths of an eV. r²SCAN misplaces the f levels of La, so the transitions from or to them are unreliable.", "The lowest plasmon is taken as the first energy at which ε₁ rises through zero with an ε₂ under 2, or under 5 if that zero is sharp. The strongest peak of energy loss can lie far higher. Over 8 eV ε₁ often grazes zero, so the plasmon can be many eV wide, and another zero could have counted. Its energy hasn't been tested against measurement."], "values": {"unscreened_plasma_energy_of_free_electrons_eV": 5.13, "least_unscreened_plasma_energy_over_polarisations_eV": 0.98, "polarisation_of_plasmon_and_onset": "across c", "lowest_plasmon_eV": 15.57, "interband_onset_eV": null, "reflectance_percent": {"450 nm": 43, "550 nm": 40, "633 nm": 42, "650 nm": 42}, "permittivity_at_633_nm": {"ε1": 4.8, "ε2": 11}, "dip_in_reflectance": {"wavelength_nm": 480, "reflectance_percent": 39}, "interband_ε2": {"0.5 eV": 32, "0.75 eV": 16, "1 eV": 11, "1.25 eV": 11, "1.5 eV": 9.4, "2 eV": 11, "3 eV": 15, "5 eV": 8.1}, "colour_CIELAB": {"L*": 70, "a*": 3, "b*": -2, "C*": 3}, "sunlight_absorbed_by_an_opaque_piece_percent": 47, "daylight_through_a_10_nm_film_percent": 37, "width_of_hyperbolic_range_eV": 1.08, "absorption_of_a_small_sphere_in_water_um2_per_um3": {"400 to 700 nm": 15, "700 to 1350 nm": 7.1}, "mean_interband_ε2_from_800_to_2500_nm": 14}, "structure": {"cell": {"a": 3.945, "c": 10.17}, "sites": [["La", "1a", 0, 0, 0], ["Y", "1b", 0.5, 0.5, 0.4756], ["Cu", "2c", 0.5, 0, 0.7286], ["As", "1a", 0, 0, 0.5787], ["As", "1b", 0.5, 0.5, 0.8768], ["As", "2c", 0.5, 0, 0.2467]], "relaxed_in": "r²SCAN", "starting_structure": "a calculated one from the Open Quantum Materials Database"}, "ground_state": {"method": "r²SCAN", "program": "dft", "energy_above_hull_meV_per_atom": 7, "magnetic_order": "none"}, "notes_on_the_results": {"notes": ["The free electrons' plasma energy is 5.13 eV (6.2 across c and 1.0 along c). The plasmon is given for light polarised across c, where the crystal conducts best. That polarisation's ε₁ first rises through zero at 1.94 eV, but with an ε₂ of 9.9 that is too damped to count as a plasmon. The lowest zero that is sharp, or has little loss, is the plasmon at 15.57 eV.", "Up to 8 eV, the mean ε₂ of the transitions between bands has local peaks of 32 at 0.5 eV and 15 at 3.1 eV. For light polarised across c, the ε₂ of the transitions between bands is already over 1 at 0.3 eV, the lowest energy that is looked at, so no onset is given. A clear window, in which it stays under 1 just above the plasmon, is looked for only where the plasmon lies under 5 eV.", "The absorption of a small sphere of it in water has no strong, clear peak between 0.5 and 5 eV, but rises to 58 μm² per μm³ by 5 eV. The sphere's plasmon needs ε₁ near −3.5 and a small ε₂.", "From 0.3 eV, the lowest energy that is looked at, to 1.38 eV the crystal is hyperbolic: ε₁ is negative for one polarisation and positive for another, and in both larger in size than ε₂. The loss matters least at 0.75 eV, where ε is −65 + 29i across c and 19 + 8.2i along c. Its upper end is set by the negative ε₁, and just beyond it ε is −11 + 11i across c."]}, "run_times": {"this_property": ["r²SCAN single point with independent-particle optics (8 atoms, 384 k-points, 192-point k-mesh for the optics, 125 bands, k·p interpolation between the k-points): 88 s on 4 vCPUs (AMD EPYC)."]}}